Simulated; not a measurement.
{"formula": "As2O3", "space_group": "P2_1/c", "property": "relaxed structure and ground state", "method": {"name": "PBE+D3", "program": "dft", "in_general": "The crystal is relaxed with density functional theory in a plane-wave PAW code, using PBE+D3, with spin. That is PBE, a GGA functional, with the D3(BJ) correction for dispersion forces. DFT starts from a learned potential's guess (PET-MAD or PET-OMat) where that lies near the starting structure, and from the starting structure too where the guess goes far. A few collinear magnetic orders are tried wherever a moment survives, and the relaxation keeps the starting symmetry unless such an order lowers it. All this is at 0 K, for perfectly ordered crystals, without zero-point energy, spin–orbit coupling or a Hubbard U."}, "values": {"volume_Å3_per_atom": 15.76, "density_g_per_cm3": 4.17, "formation_energy_eV_per_atom": -1.186, "band_gap_eV": 3.8, "least_direct_gap_eV": 3.9, "magnetic_order": "none"}, "structure": {"cell": {"a": 4.543, "b": 12.858, "c": 6.763, "beta": 127.09}, "sites": [["As", "4e", 0.1324, 0.1487, 0.1323], ["As", "4e", 0.2712, 0.0973, 0.7304], ["O", "4e", 0.0227, 0.5981, 0.6711], ["O", "4e", 0.1216, 0.2154, 0.551], ["O", "4e", 0.3364, 0.6397, 0.4623]], "relaxed_in": "PBE+D3", "starting_structure": "a measured one from the Crystallography Open Database", "before_relaxation": {"space_group": "P2_1/c", "cell": {"a": 4.53, "b": 12.99, "c": 6.698, "beta": 128.56}, "sites": [["As", "4e", 0.1459, 0.1496, 0.1416], ["As", "4e", 0.2846, 0.1017, 0.7423], ["O", "4e", 0.01, 0.6025, 0.6613], ["O", "4e", 0.1271, 0.219, 0.5647], ["O", "4e", 0.3156, 0.6381, 0.4608]]}}, "measured": ["Measured at an unlisted temperature: a = 4.530 Å, b = 12.990 Å, c = 6.698 Å and β = 128.56° (Pertlik, Monatshefte für Chemie - Chemical Monthly, 1978; COD 9009693). The relaxed volume is 2.2% larger. In the measured cell, the relaxed fractional coordinates put every atom within 0.10 Å of its measured place."], "notes_on_the_results": {"notes": ["Relaxed As₂O₃: space group P2_1/c, 20 atoms in the primitive cell, 15.76 Å³ per atom, 4.17 g/cm³", "Neighbours: As1 has 3 O (2 at 1.82 and 1 at 1.84 Å) [AsO₃ trigonal pyramid]. As2 has 3 O (1 at 1.80 and 2 at 1.82 Å) [AsO₃ trigonal pyramid]. O1 has 2 As at 1.82 and 1.84 Å (123° apart). O2 has 2 As at 1.80 and 1.82 Å (132° apart). O3 has 2 As at 1.82 Å (123° apart).", "The strongest bonds, judged by their lengths, form layers, and the shortest contact between those is As–O at 3.25 Å.", "Formation energy: −1.186 eV per atom, from grey As (space group R-3m) and O₂ molecules.", "Magnetism: no moments survive from a start with parallel spins.", "Band gap (PBE+D3): 3.80 eV, indirect, from a point near k = (0.08, 0.12, 0.03) to a point near k = (0.39, 0, −0.63). The least direct gap is 3.90 eV, at a point near k = (0.31, 0, −0.58). Here k is in the reciprocal axes of the conventional cell."]}, "run_times": {"this_calculation": ["PBE+D3 single point (20 atoms, 30 k-points, spin-polarised): 23 s on 4 vCPUs (AMD EPYC).", "PBE+D3 relaxation (20 atoms, 30 k-points, 13 steps): 94 s on 4 vCPUs (AMD EPYC).", "PBE+D3 relaxation (20 atoms, 112 k-points, 2 steps): 8 s on 16 vCPUs (AMD EPYC).", "PBE+D3 single point with band energies (20 atoms, 30 k-points, bands at 82 k-points): 13 s on 16 vCPUs (Intel Xeon).", "PBE+D3 single point with band energies, 2 runs (20 atoms, 30 k-points): 31 s (bands at 30 k-points) and 51 s (bands at 36 k-points) on 4 vCPUs (Intel Xeon).", "s-dftd3, D3 dispersion energies at several volumes (20 atoms): 1 s on 4 vCPUs (AMD EPYC).", "Together these used 19 vCPU-minutes."]}}